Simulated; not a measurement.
{"formula": "TiN", "space_group": "Fm-3m", "property": "the optical frequencies, with the atoms that move in each", "method": {"name": "lattice dynamics at Γ, starting from the crystal as relaxed in r²SCAN-L", "program": "VASP 6.6.1", "run_in": "r²SCAN-L", "as_run": ["VASP calculated the vibrations at Γ from displacements in r²SCAN-L, for the relaxed crystal."], "in_general": "The harmonic frequencies at the zone centre of the primitive cell are calculated in the ground state's own method and magnetic order, for a metal or an insulator. They leave out the longitudinal shift, anharmonicity and the rest of the zone, so they can't show that a crystal is stable. Against 15 or more crystals' measurements, r²SCAN's and HSE06's highest frequency was typically 2 or 3% off, more if soft. Our DFT code gives the force constants, or VASP the forces on displaced atoms, from which our own scripts take them. The scripts impose the crystal's symmetry and the acoustic sum rule, and find the modes."}, "notes": ["VASP calculated the vibrations at Γ from displacements in r²SCAN-L, for the relaxed crystal."], "structure": {"cell": {"a": 4.236}, "sites": [["Ti", "4a", 0, 0, 0], ["N", "4b", 0.5, 0.5, 0.5]], "relaxed_in": "r²SCAN-L", "starting_structure": "a measured one from the Crystallography Open Database"}, "values": {"lowest_optical_vibration_at_Γ_in_cm⁻¹": 518, "highest_vibration_at_Γ_without_the_longitudinal_shift_in_cm⁻¹": 518}, "notes_on_the_results": {"notes": ["Optical vibrations at Γ in cm⁻¹: 518 (×3). Its kinetic energy is 77% N and 23% Ti.", "Each element's frequency in cm⁻¹, if one of its atoms moved in every primitive cell, all in step, with the other atoms held, as a root mean square over sites and directions: Ti 246 and N 455. That leaves out the forces between an atom and its own copies, the nearest 3.0 Å away, so an atom that moved alone could be far faster. The root mean square of all the frequencies at Γ, with the three acoustic ones as zero, is 366 cm⁻¹."]}, "run_times": {"this_calculation": ["VASP, r²SCAN-L forces in one displaced cell for Γ phonons, 2 runs (2 atoms, 22×22×22 k-mesh): 53 to 54 s each on 16 vCPUs."]}}